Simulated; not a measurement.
{"formula": "GeH2I2", "space_group": "C2/m", "property": "effective masses", "method": {"name": "r²SCAN+rVV10 without spin–orbit coupling or phonons, as the bare bands' conductivity masses, averaged over each edge's carriers at 300 K", "program": "The DFT code and BoltzTraP2 26.3.1", "known_error": "In our tests against HSE06 with spin–orbit coupling, r²SCAN's mean masses were 8% off for the electrons of 12 semiconductors and 13% off for the holes of nine, which were mostly too light."}, "notes": ["The layers lie in the ab plane.", "A carrier's mass is the harmonic mean over directions.", "The distance to the next band is the least at one k-point, among the states within 0.1 eV of the edge.", "Spin–orbit coupling on its heavy atoms can change the masses markedly.", "Values are capped at 50 mₑ. A heavier mass is only rough, and the interpolation's noise can make it far too light.", "Coordinates of k are in the reciprocal axes of the conventional cell.", "The remaining notes are on the crystal's structure and ground state.", "The gap in r²SCAN+rVV10 is typically 20 to 30% too narrow, by our tests.", "With spin–orbit coupling a gap in r²SCAN+rVV10 is usually too narrow, so it needn't be nearer the real one than the gap without."], "structure": {"cell": {"a": 7.305, "b": 4.223, "c": 9.049, "beta": 90.18}, "sites": [["Ge", "2a", 0, 0, 0], ["H", "4i", 0.0345, 0, 0.5304], ["I", "4i", 0.3329, 0, 0.8066]], "relaxed_in": "r²SCAN+rVV10", "starting_structure": "a calculated one from the Alexandria database"}, "values": {"electron_mass_mₑ": 0.38, "electron_masses_by_direction_mₑ": {"along b": 0.26, "along a": 0.26, "along c": 4.8}, "electron_mass_within_layers_mₑ": 0.26, "electron_density_of_states_mass_mₑ": 0.59, "effective_density_of_conduction_states_at_300_K_per_cm3": 1.1e+19, "conduction_bottom_at": "Γ", "distance_to_the_next_conduction_band_eV": 0.37, "hole_mass_mₑ": 1.3, "hole_masses_by_direction_mₑ": {"along b": 0.86, "along a": 0.92, "along c": "over 50"}, "hole_mass_within_layers_mₑ": 0.89, "hole_density_of_states_mass_mₑ": 6.8, "effective_density_of_valence_states_at_300_K_per_cm3": 4.5e+20, "valence_top_at": "near k = (0, 0.18, 0)", "distance_to_the_next_valence_band_eV": 0.85}, "ground_state": {"method": "r²SCAN+rVV10", "program": "dft", "energy_above_hull_meV_per_atom": 19, "magnetic_order": "none"}, "notes_on_the_results": {"notes": ["Holes, whose edge lies at a point near k = (0, 0.18, 0): 0.86 mₑ along b, 0.92 along a and 55 along c, with a harmonic mean of 1.32. Within the layers the mass runs from 0.86 mₑ along b to 0.92 along a, with a harmonic mean of 0.89. Their density-of-states mass, with all bands and valleys, is 6.84 mₑ. At the edge's own wavevector, the next band lies 1.15 eV lower. Among the states within 0.1 eV of the edge, that vertical distance falls to about 0.85 eV."]}, "run_times": {"this_property": ["r²SCAN+rVV10 single point with band energies, 2 runs (5 atoms, 64 k-points): 8 s (bands at 105 k-points) and 9 s (bands at 1 k-point) on 4 vCPUs (Intel Xeon).", "r²SCAN+rVV10 single point with band energies, 4 runs (5 atoms, 64 k-points): from 3 s (bands at 270 k-points) to 8 s (bands at 303 k-points) on 16 vCPUs, summing to 24 s.", "BoltzTraP2, band interpolation and Boltzmann transport (5 atoms, 4 bands, 638 irreducible k-points): 7 s on 4 vCPUs (Intel Xeon).", "Together these used 8.0 vCPU-minutes."]}}